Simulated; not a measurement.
{"series": "Loss of Cl from MCl(NMe2)3 as a radical, in the gas", "what_changes": "the central atom, M", "about": "These values are gathered from the members' own records, and the series may have further members that aren't given here. A pair of members is compared in the methods that have both. The methods disagree on it if two put it in opposite orders, each by more than any stated margin, and it's otherwise too close to tell if one is within that margin. Signs are counted likewise. A percentage is null where the mean size is within the margin. Agreement between methods doesn't show that they're right.", "quantities": [{"quantity": "the reaction's enthalpy at 298 K, in kJ/mol", "methods_and_checks": [{"for": ["TiCl(NMe2)3", "ZrCl(NMe2)3", "HfCl(NMe2)3"], "about": "Single points, in Gaussian bases, on PBE0-D3(BJ) structures, with shared vibrational and spin–orbit terms. CCSD(T) is in a triple-zeta basis, with MP2's correction to quadruple zeta. A member may never have been made. The check that follows covers only the members that are marked as within it. On 30 measured transition metals' bond enthalpies (nearly all to F, Cl or methyl, and none of them to Zr or Hf), ωB97M-V is off by a mean of 18 kJ/mol (4.8%), and passes the marks that were set beforehand."}, {"for": ["SiCl(NMe2)3", "GeCl(NMe2)3", "SnCl(NMe2)3"], "about": "Single points, in Gaussian bases, on PBE0-D3(BJ) structures, with shared vibrational and spin–orbit terms. CCSD(T) is in a triple-zeta basis, with MP2's correction to quadruple zeta. A member may never have been made. The check that follows covers only the members that are marked as within it. On 36 measured main-group bond enthalpies (nearly all to H, halogens or alkyls, and none of them to Ga or In), ωB97M-V is off by a mean of 10 kJ/mol (3.1%), and passes the marks that were set beforehand."}], "members": [{"member": "TiCl(NMe2)3", "note": "It's within the check.", "ωB97M-V": 466.8, "PBE0-D3(BJ)": 472.7, "r²SCAN-D4": 496.4, "ωB97M(2)": 489.7, "CCSD(T)": 487.9}, {"member": "ZrCl(NMe2)3", "ωB97M-V": 531.8, "PBE0-D3(BJ)": 520.0, "r²SCAN-D4": 524.5, "ωB97M(2)": 528.4, "CCSD(T)": 521.7}, {"member": "HfCl(NMe2)3", "ωB97M-V": 551.8, "PBE0-D3(BJ)": 538.2, "r²SCAN-D4": 541.9, "ωB97M(2)": 548.3, "CCSD(T)": 543.3}, {"member": "SiCl(NMe2)3", "note": "It's within the check.", "ωB97M-V": 508.2, "PBE0-D3(BJ)": 485.8, "r²SCAN-D4": 481.4, "ωB97M(2)": 499.9, "CCSD(T)": 492.7}, {"member": "GeCl(NMe2)3", "note": "It's within the check.", "ωB97M-V": 414.9, "PBE0-D3(BJ)": 404.0, "r²SCAN-D4": 391.8, "ωB97M(2)": 415.5, "CCSD(T)": 411.6}, {"member": "SnCl(NMe2)3", "note": "It's within the check.", "ωB97M-V": 378.7, "PBE0-D3(BJ)": 361.6, "r²SCAN-D4": 345.3, "ωB97M(2)": 376.1, "CCSD(T)": 369.7}], "agreement": {"margin": 4.0, "all methods": {"on_each_member's_sign": {"agree": 6, "disagree": 0}, "on_each_pair's_order": {"agree": 14, "disagree": 1}}, "PBE0-D3(BJ) against ωB97M-V": {"on_each_member's_sign": {"agree": 6, "disagree": 0}, "on_each_pair's_order": {"agree": 15, "disagree": 0}, "mean_difference": -11.6, "mean_absolute_difference_as_percent_of_the_mean_size": 2.9, "mean_absolute_difference_in_changes_between_members_as_percent_of_their_mean_size": 12.9}, "r²SCAN-D4 against ωB97M-V": {"on_each_member's_sign": {"agree": 6, "disagree": 0}, "on_each_pair's_order": {"agree": 14, "disagree": 1}, "mean_difference": -11.8, "mean_absolute_difference_as_percent_of_the_mean_size": 4.6, "mean_absolute_difference_in_changes_between_members_as_percent_of_their_mean_size": 30.7}, "ωB97M(2) against ωB97M-V": {"on_each_member's_sign": {"agree": 6, "disagree": 0}, "on_each_pair's_order": {"agree": 15, "disagree": 0}, "mean_difference": 0.95, "mean_absolute_difference_as_percent_of_the_mean_size": 1.4, "mean_absolute_difference_in_changes_between_members_as_percent_of_their_mean_size": 13.4}, "CCSD(T) against ωB97M-V": {"on_each_member's_sign": {"agree": 6, "disagree": 0}, "on_each_pair's_order": {"agree": 15, "disagree": 0}, "mean_difference": -4.22, "mean_absolute_difference_as_percent_of_the_mean_size": 2.4, "mean_absolute_difference_in_changes_between_members_as_percent_of_their_mean_size": 16.2}}}, {"quantity": "the length of the bond that breaks, in Å", "methods_and_checks": ["Relaxed in PBE0-D3(BJ), in the DFT code. On 33 measured gas-phase bond lengths, PBE0-D3(BJ) is off by a mean of 0.009 Å (0.5%), and passes the marks that were set beforehand."], "members": [{"member": "TiCl(NMe2)3", "PBE0-D3(BJ)": 2.274}, {"member": "ZrCl(NMe2)3", "PBE0-D3(BJ)": 2.417}, {"member": "HfCl(NMe2)3", "PBE0-D3(BJ)": 2.39}, {"member": "SiCl(NMe2)3", "PBE0-D3(BJ)": 2.093}, {"member": "GeCl(NMe2)3", "PBE0-D3(BJ)": 2.191}, {"member": "SnCl(NMe2)3", "PBE0-D3(BJ)": 2.371}]}]}